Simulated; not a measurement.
{"step": "SiH3CH3* → SiH2CH3* + H*", "face": "PtSi(011)", "about": "Part of a network of reactions for the thermal atomic layer deposition of PtSi on itself. The slab was cut from the crystal at rev-vdW-DF2's lattice (a = 5.657, b = 3.626, c = 5.967 Å), and is 8.2 Å thick, with its lowest 50% of atoms held and Si outermost. In rev-vdW-DF2 it had the lowest surface energy of 37 endings of 9 low-index faces that aren't polar, each in its smallest cell, at chemical potentials midway between those of the film's equilibria with its two neighbouring solids. In rev-vdW-DF2's tests of this slab with Cl, CO and an adatom, a finer k-mesh than the energies' moved an energy of adsorption by up to 0.02 eV (1.4%), and more held layers by 0.11 eV (9.7%), where the percentages are of those energies' mean size.", "method": "Plane-wave PAW DFT in our DFT code. rev-vdW-DF2 made the structures and vibrations, from starts that learned potentials proposed, and r²SCAN+rVV10, optB88-vdW and RPBE are single points on those structures. optB88-vdW is close kin to rev-vdW-DF2, so their agreement shows little, and RPBE has no dispersion, so it binds large fragments too weakly. A star marks what is adsorbed. Each fragment is alone in its cell on a clean face, where a film that grows is crowded and rough. Energies are electronic, with no zero-point energy unless they say so. The slab is Pt48Si48, with its lowest 48 atoms held, in a cell of 1.58 nm² by 25 Å, with a dipole correction. Its k-mesh is 2×2 shifted for structures and 2×2 shifted for energies, which are extrapolated from a Gaussian smearing of 0.2 eV. Each energy had a search for lower electronic states. rev-vdW-DF2's also tested for a magnet, and the other methods have spin only where it found one. Wavenumbers are with the slab held still, so by the reduced mass the stretch of a bond to one of its atoms is too low, by up to about half where that atom is much the lighter. Reactants and products are each at their lowest found, and apart, from runs that aren't among those timed here. For a metal complex that any cycle doses, a whole silane, H2, O2, O3 and N2O, that is only among the forms in which it lands from the gas. Free molecules and solids were relaxed in rev-vdW-DF2 too, in cells and meshes of their own, and each method has one cutoff for them and the slab. Atoms count as bonded within 1.22 times the sum of their covalent radii plus 0.1 Å, and hollows of different stacking aren't told apart.", "search": "The learned potential PET-MAD began 18 scans and 40 guesses with the bonds half made, and refined the lowest, which it also tried at 24 other places. Another learned potential climbed from 32 copies of the lowest tops. DFT tried 4 of the lowest paths, and a lower one may exist. Moves between sites and conformers are taken to be faster than the step. One calculator jumped between all these structures, which is the likely cause of any warning on its trajectory's energy.", "known_errors": ["Against 15 barriers of small molecules on Ru, Rh, Ir and NiAl, derived from measurements (three are those of functionals that match molecular beams, one of them RPBE), the mean absolute error was 0.41 eV (46% of the mean size) in rev-vdW-DF2, 0.50 (55%) in r²SCAN+rVV10, 0.35 (39%) in optB88-vdW and 0.16 (18%) in RPBE. On average rev-vdW-DF2 put the 7 from the gas 0.56 eV (77%) too low, the 5 splittings on the surface 0.29 eV (31%) too low and the 3 recombinations 0.28 eV (22%) too high. In rev-vdW-DF2, 29 differences between them of over 0.2 eV (0.87 on average) were 58% off, and 86% had the right sign. So rev-vdW-DF2 missed our pass mark (0.2 eV and 25%, with differences under 50% off and 85% right in sign). RPBE met it. Trends between faces are barely tested. No measured case had a halogen, a precursor or a large ligand, or was on Mo or a silicide.", "A random 162 steps were searched again on PET-MAD alone, about three times as hard and from another seed. In rev-vdW-DF2 its top was over 0.1 eV lower (about 14% of a typical barrier) in 24, and that much higher in 11. Only 10 of the lower ones were converged saddles that lead to the products, and those were at most 0.5 eV lower.", "As a test of the program alone, VASP made r²SCAN+rVV10 single points on the same structures for 1099 steps of smaller fragments without spin. Its barriers differed from our DFT code's by a mean 0.004 eV (0.6% of their mean size), and by at most 0.03."], "outcome": "The top is a saddle that was converged on DFT's forces, with a negative curvature along its mode. DFT relaxations from its two sides gave the structures before and after it. Those could stop at 0.05 eV/Å, so either may be a shelf and no true minimum.", "top_above_the_reactants_eV": {"rev-vdW-DF2": 0.35, "r²SCAN+rVV10": 0.23, "optB88-vdW": 0.45, "RPBE": 0.42, "range": "0.22 eV, 61% of their mean size (0.22 eV without RPBE)"}, "top_above_the_free_molecule_eV": {"rev-vdW-DF2": 0.04, "r²SCAN+rVV10": -0.1, "optB88-vdW": 0.06, "RPBE": 0.59, "range": "0.69 eV, 349% of their mean size (0.16 eV without RPBE)", "signs": "differ"}, "reaction_energy_eV": {"rev-vdW-DF2": -1.36, "r²SCAN+rVV10": -1.66, "optB88-vdW": -1.3, "RPBE": -1.32, "range": "0.36 eV, 26% of their mean size (0.36 eV without RPBE)", "signs": "agree"}, "rates": {"about": "By transition-state theory, at kT/h over the highest in free energy of the top and the two sides, with no tunnelling, diffusion or count of equivalent paths. Where two fragments meet, a constant is per site, and is to be multiplied by both coverages. The adsorbate's atoms vibrate harmonically on a rigid slab, with imaginary modes and those under 50 cm⁻¹ raised to that, which understates the entropy of what is loosely bound.", "°C": [200, 300, 400], "forward": {"rev-vdW-DF2_zero_point_change_to_the_top_eV": -0.04, "rev-vdW-DF2_prefactor_over_the_top_at_300_°C_per_s": "6.8e+11", "log10_rate_constant_per_s": {"rev-vdW-DF2": [8.5, 9.1, 9.5], "r²SCAN+rVV10": [9.8, 10.1, 10.4], "optB88-vdW": [7.5, 8.2, 8.8], "RPBE": [7.7, 8.4, 9.0], "range": [2.3, 1.9, 1.6], "range_without_RPBE": [2.3, 1.9, 1.6]}}, "backward": {"rev-vdW-DF2_zero_point_change_to_the_top_eV": -0.04, "rev-vdW-DF2_prefactor_over_the_top_at_300_°C_per_s": "1.2e+13", "log10_rate_constant_per_s": {"rev-vdW-DF2": [-4.7, -1.5, 0.7], "r²SCAN+rVV10": [-6.7, -3.2, -0.8], "optB88-vdW": [-5.1, -1.9, 0.4], "RPBE": [-5.0, -1.8, 0.4], "range": [2.0, 1.7, 1.5], "range_without_RPBE": [2.0, 1.7, 1.5]}}, "from_the_gas": {"about": "Of an ideal gas that is trapped at every collision, and then either leaves or takes this step, on 15 sites a nm².", "collisions_per_site_and_s_at_10_Pa": [12000.0, 11000.0, 10000.0], "log10_chance_per_collision": {"rev-vdW-DF2": [-3.4, -3.2, -3.1], "r²SCAN+rVV10": [-2.0, -2.0, -2.0], "optB88-vdW": [-3.7, -3.4, -3.2], "RPBE": [-9.3, -8.0, -7.2], "range": [7.3, 6.0, 5.2], "range_without_RPBE": [1.7, 1.4, 1.2]}}}, "in_rev-vdW-DF2": {"apart": {"SiH3CH3*": "no bond to the slab", "SiH2CH3*": "Si to 1 Si", "H*": "H to 1 Si"}, "along_the_path": {"before": {"eV_against_the_top_on_the_structures_mesh": -0.23, "parting_Si5–H7_Å": 1.53, "bonded": "no bond to the slab"}, "top": {"eV_against_the_top_on_the_structures_mesh": 0.0, "parting_Si5–H7_Å": 1.71, "bonded": "Si to 1 Si; H to 1 Si"}, "after": {"eV_against_the_top_on_the_structures_mesh": -1.1, "parting_Si5–H7_Å": 3.04, "bonded": "Si to 1 Pt; H to 1 Si"}}, "at_the_top": {"bonds_to_the_slab_Å": {"Si5–Si(s)": [2.87], "H7–Si(s)": [1.62]}, "own_bonds_Å": {"C1–H2": 1.1, "C1–H3": 1.1, "C1–H4": 1.1, "C1–Si5": 1.87, "Si5–H6": 1.49, "Si5–H7": 1.71, "Si5–H8": 1.49}, "bader_charge_e": -0.13, "bader_charges_e": {"C1": -0.73, "H2": 0.03, "H3": 0.04, "H4": 0.03, "Si5": 2.5, "H6": -0.64, "H7": -0.72, "H8": -0.64}, "work_function_eV": {"clean": 5.07, "with_it": 4.48}, "largest_move_of_a_slab_atom_Å": 0.17, "wavenumbers_cm-1": "226i 42 48 62 119 164 305 501 512 675 727 800 847 875 923 1237 1392 1405 1588 2147 2169 2941 3018 3037", "structure_Å": "C1 0.00 0.00 3.52; H2 0.55 -0.40 4.39; H3 0.57 0.84 3.11; H4 -0.98 0.37 3.86; Si5 -0.17 -1.35 2.24; H6 -1.01 -2.51 2.66; H7 -1.47 -0.59 1.45; H8 1.15 -1.82 1.75; Si(s) -1.55 -0.63 -0.17"}}, "notes": ["SiH3CH3* is taken as it lands from the gas, with no full bond from its Si to the slab. A form with one may be much lower, and may be the one in which it lands on another face.", "In RPBE the reactant lies above the free molecule at this structure, so that method's rates here mean little."], "run_times": ["a search for a fragment's poses with the learned potential PET-MAD (104 atoms): 218 s on 16 vCPUs (AMD EPYC).", "a search for a step's saddles with the learned potential PET-MAD (104 atoms): 1,824 s on 16 vCPUs (AMD EPYC).", "rev-vdW-DF2 search for a saddle and its ends in our DFT code, with the learned potential PET-MAD choosing the steps, 2 runs (104 atoms): 572 to 2,280 s each on 16 vCPUs (AMD EPYC, Intel Xeon).", "rev-vdW-DF2 relaxation of a slab in our DFT code (96 atoms): 43 s on 16 vCPUs (AMD EPYC).", "rev-vdW-DF2 single point on a slab in our DFT code, with a search for lower electronic states, 3 runs (96 to 104 atoms): 25 to 615 s each on 16 vCPUs (AMD EPYC, Intel Xeon).", "r²SCAN+rVV10 single point on a slab in our DFT code, with a search for lower electronic states, 2 runs (96 to 104 atoms): 137 to 509 s each on 16 vCPUs (AMD EPYC, Intel Xeon).", "optB88-vdW single point on a slab in our DFT code, with a search for lower electronic states, 2 runs (96 to 104 atoms): 42 to 119 s each on 16 vCPUs (AMD EPYC, Intel Xeon).", "RPBE single point on a slab in our DFT code, with a search for lower electronic states, 2 runs (96 to 104 atoms): 25 to 34 s each on 16 vCPUs (AMD EPYC).", "searches for saddles and their ends with a learned potential, and not DFT (104 atoms): 19 s on one shared H100.", "rev-vdW-DF2 force constants of an adsorbate by finite differences in our DFT code, 2 runs (104 atoms): 452 to 1,194 s each on 16 vCPUs (AMD EPYC, Intel Xeon)."]}